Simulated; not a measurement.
{"formula": "Sc11Sb3O24", "space_group": "P1", "property": "band gap under pressure", "method": {"name": "r²SCAN, from cells of slightly less and more volume with the shape and atoms relaxed, at 0 K", "program": "dft", "known_error": "In our tests of r²SCAN on nine mostly stiff crystals without moments, the gap's dE/d ln V was on average 1.0 eV from the measured one and its dE/dP 7 meV per GPa, though a soft crystal's error per GPa can be many times that."}, "notes": ["The slopes leave out spin–orbit coupling, which can change them.", "The remaining notes are on the crystal's structure and ground state.", "The gap in r²SCAN is typically 20 to 30% too narrow, by our tests."], "values": {"gap_slope_with_pressure_meV_per_GPa": 21.2, "gap_slope_with_log_volume_eV": -3.89, "least_direct_gap_slope_with_log_volume_eV": -3.89, "hydrostatic_bulk_modulus_GPa": 184}, "structure": {"cell": {"a": 7.86, "b": 7.888, "c": 7.935, "alpha": 71.56, "beta": 72.62, "gamma": 72.35}, "sites": [["Sc", "1a", 0, 0, 0], ["Sc", "1a", 0.0212, 0.7953, 0.6691], ["Sc", "1a", 0.1818, 0.3536, 0.8816], ["Sc", "1a", 0.218, 0.1567, 0.5544], ["Sc", "1a", 0.3196, 0.9736, 0.214], ["Sc", "1a", 0.5068, 0.5031, 0.4774], ["Sc", "1a", 0.5388, 0.287, 0.1694], ["Sc", "1a", 0.6856, 0.8661, 0.377], ["Sc", "1a", 0.7216, 0.6536, 0.0587], ["Sc", "1a", 0.8344, 0.4632, 0.6965], ["Sc", "1a", 0.895, 0.1862, 0.3487], ["Sb", "1a", 0.1105, 0.583, 0.2764], ["Sb", "1a", 0.4028, 0.6781, 0.8335], ["Sb", "1a", 0.6076, 0.0784, 0.7726], ["O", "1a", 0.0234, 0.3567, 0.4059], ["O", "1a", 0.0244, 0.2385, 0.7824], ["O", "1a", 0.1006, 0.1696, 0.1088], ["O", "1a", 0.1154, 0.9936, 0.4566], ["O", "1a", 0.1883, 0.8123, 0.1583], ["O", "1a", 0.2029, 0.8896, 0.781], ["O", "1a", 0.2497, 0.5113, 0.0394], ["O", "1a", 0.2905, 0.581, 0.6917], ["O", "1a", 0.3346, 0.4387, 0.3627], ["O", "1a", 0.3819, 0.2088, 0.6888], ["O", "1a", 0.4405, 0.0706, 0.364], ["O", "1a", 0.4739, 0.1585, 0.9992], ["O", "1a", 0.5187, 0.8399, 0.9004], ["O", "1a", 0.5278, 0.7498, 0.2784], ["O", "1a", 0.5973, 0.6721, 0.6063], ["O", "1a", 0.6058, 0.4923, 0.9364], ["O", "1a", 0.6953, 0.3051, 0.6351], ["O", "1a", 0.6965, 0.4086, 0.2594], ["O", "1a", 0.7481, 0.9874, 0.5529], ["O", "1a", 0.7803, 0.0863, 0.1882], ["O", "1a", 0.8282, 0.9356, 0.8676], ["O", "1a", 0.8881, 0.7168, 0.1847], ["O", "1a", 0.9379, 0.5627, 0.8614], ["O", "1a", 0.9737, 0.6612, 0.503]], "relaxed_in": "r²SCAN", "starting_structure": "a guess, made by putting other elements into another crystal's structure, and relaxing or resizing it with learned potentials"}, "ground_state": {"method": "r²SCAN", "program": "dft", "energy_above_hull_meV_per_atom": 0, "band_gap_eV": 3.65, "band_gap_with_spin_orbit_eV": 3.65, "magnetic_order": "none"}, "notes_on_the_results": {"notes": ["With 2% less and more volume (steps of 0.02 in ln V), and the shape and atoms relaxed, the pressure changes by +3.83 and −3.51 GPa, which is a bulk modulus of 184 GPa. Each 1% of volume changes a by 0.32%, b by 0.34% and c by 0.35%, and the angles too.", "The r²SCAN gap changes by +78 meV when squeezed and by −78 meV when stretched, so dE/d ln V is −3.89 eV and dE/dP is 21.2 meV per GPa.", "The gap stays direct, so the least direct gap has nearly the same slope."]}, "run_times": {"this_property": ["r²SCAN relaxation in a fixed cell, 9 runs (38 atoms, 96 k-points): from 79 s (4 steps) to 6.5 min (5 steps) on 16 vCPUs, summing to 28 min.", "r²SCAN single point with band energies, 3 runs (38 atoms, 3×3×3 k-mesh): from 32 s (bands at 76 k-points) to 1.7 min (bands at 67 k-points) on 16 vCPUs, summing to 2.8 min.", "Together these used 8.1 vCPU-hours."]}}